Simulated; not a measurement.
{"formula": "MgSiAsP", "space_group": "Cc", "property": "surface energy and band edges", "of": {"face": "(0 0 1)", "terminations": ["MgSi, with AsP at 1.30 Å beneath it as cut", "AsP, with MgSi at 1.30 Å beneath it as cut"]}, "method": {"name": "r²SCAN on a slab", "program": "dft"}, "notes": ["The cut breaks 3.0 Mg–As (2.62 Å), 3.0 Mg–P (2.54 Å), 3.0 Si–As (2.35 Å) and 3.0 Si–P (2.26 Å) bonds per nm², for the two new faces together.", "The slab's two sides differ, so its energy and stress are their means, and any pair of numbers is in the order of the terminations.", "The slab is bare and stoichiometric. A learned potential (PET-OMat) chose its cut.", "The remaining notes are on the crystal's structure and ground state.", "The gap in r²SCAN is typically 20 to 30% too narrow, by our tests."], "caution": "Some of these results are doubtful; see the notes after them.", "values": {"mean_surface_energy_J_per_m2": null, "ionisation_energy_eV": null, "electron_affinity_eV": null}, "structure": {"cell": {"a": 8.232, "b": 8.232, "c": 6.594, "beta": 127.78}, "sites": [["Mg", "4a", 0, 0.1317, 0], ["Si", "4a", 0.0118, 0.3802, 0.4996], ["As", "4a", 0.1519, 0.1429, 0.7494], ["P", "4a", 0.1127, 0.3969, 0.2502]], "relaxed_in": "r²SCAN", "starting_structure": "a calculated one from the Open Quantum Materials Database", "slab": {"atoms": 32, "thickness_A": 20.8, "surface_cell": {"a": 5.82, "b": 5.82, "gamma": 90.0}}}, "ground_state": {"method": "r²SCAN", "program": "dft", "energy_above_hull_meV_per_atom": 2, "magnetic_order": "none"}, "notes_on_the_results": {"notes": ["As cut, the slab has an electric field inside, from a polar cut or from charge that passes between its sides, and it wasn't relaxed. Another termination of this face needn't have one. Such a field tilts a slab's levels, and makes its energy depend on its thickness. So its figures are unreliable, and none is given as a value."], "on_the_method": {"known_error": "None applies, since it gives no value."}}, "run_times": {"this_property": ["The learned potential PET-OMat, first guess at the structure, which DFT may not use (8 atoms): 14 s on 4 vCPUs (Intel Xeon).", "The learned potential PET-OMat, screening and relaxations of candidate slabs, 3 runs (at most 128 atoms): from 68 s (1 face) to 4.4 min (13 faces) on 16 vCPUs, summing to 6.8 min.", "r²SCAN relaxation in a fixed cell, 10 runs (cell with vacuum): from 18 s (24 atoms, 9 k-points, 5 steps) to 1.9 min (64 atoms, 12 k-points, 8 steps) on 16 vCPUs (AMD EPYC), summing to 8.3 min.", "r²SCAN single point, 9 runs: from 9 s (8 atoms, 80 k-points) to 35 s (24 atoms, 12 k-points, cell with vacuum) on 4 vCPUs (AMD EPYC), summing to 2.8 min.", "r²SCAN single point, 24 runs: from 19 s (48 atoms, 6 k-points, cell with vacuum) to 3.1 min (32 atoms, 100 k-points, cell with vacuum) on 16 vCPUs (AMD EPYC), summing to 20 min.", "r²SCAN single point with band energies, 5 runs (cell with vacuum): from 59 s (40 atoms, 12 k-points, bands at 20 k-points) to 2.2 min (64 atoms, 15 k-points, bands at 22 k-points) on 16 vCPUs (AMD EPYC), summing to 8.0 min.", "r²SCAN single point with band energies, 2 runs (8 atoms, bands at 1 k-point): 7 s (60 k-points) and 8 s (45 k-points) on 4 vCPUs (AMD EPYC).", "HSE06 single point with band energies (8 atoms, 60 k-points, bands at 4 k-points): 22 s on 16 vCPUs (AMD EPYC).", "HSE06 single point, 5 runs (cell with vacuum): from 83 s (24 atoms, 4 k-points) to 18 min (48 atoms, 6 k-points) on 16 vCPUs (AMD EPYC), summing to 56 min.", "Together these used 27 vCPU-hours.", "These runs were for 7 cuts of its faces together."]}}